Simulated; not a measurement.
{"formula": "MgTa2O6", "space_group": "Pbcn", "property": "relaxed structure and formation energy", "method": {"name": "r²SCAN", "program": "dft", "known_error": "On oxides and halides in our tests, it missed measured formation enthalpies by 0.07 eV per atom and volumes by 1% on average. Its competing phases and elements may have used any of our builds. Put on one zero, their energies agreed within 0.13 meV per atom in nine of ten, but about one magnetic run in fifty ended in another state."}, "notes": ["A learned potential took the relaxation's first steps, and DFT finished it. No distortion of lower symmetry was looked for, except any that an order of spins or orbitals brings, so the crystal may be unstable against one.", "The values with spin–orbit coupling rest on a further run, with no atom moved. All the others leave it out.", "The hull is built from a list of measured and predicted phases of these elements, in the same method. Most of those were relaxed by a learned potential and then loosely by DFT, which in a few left the potential's cell as it was.", "In our tests the cohesive energies of 22 transition metals missed by 0.4 eV per atom on average, and a compound carries its elements' errors in proportion.", "A label such as O1 counts that element's sites, in the structure's order.", "The formation energy is relative to hcp Mg, bcc Ta and O₂ molecules.", "In a wide-gap oxide of Ti, V, Nb, Ta, Mo or W, the gap in r²SCAN is typically 0 to 15% below the measured edge of absorption, by our tests."], "values": {"formation_energy_eV_per_atom": -3.141, "energy_above_hull_meV_per_atom": 0, "cohesive_energy_eV_per_atom": 6.99, "band_gap_eV": 4.68, "gap_is_direct": false, "least_direct_gap_eV": 4.76, "density_g_per_cm3": 7.84, "volume_Å3_per_atom": 11.34, "magnetic_order": "none", "formation_energy_with_spin_orbit_eV_per_atom": -3.137, "band_gap_with_spin_orbit_eV": 4.65, "least_direct_gap_with_spin_orbit_eV": 4.72, "dimensions_of_bonding": 3, "is_polar": false, "nearest_neighbours_Å": {"Ta–O": 1.81, "Mg–O": 2.07}, "neighbours": {"Mg": "6 O (2 at 2.07, 2 at 2.10 and 2 at 2.11 Å) [MgO₆ octahedron, angles 83 to 101°]", "Ta": "6 O at 1.81 to 2.29 Å [TaO₆ octahedron, uneven bonds, angles 75 to 105°]", "O1": "1 Ta at 1.81 Å and 2 Mg at 2.07 and 2.10 Å", "O2": "2 Ta at 1.93 and 2.04 Å and 1 Mg at 2.11 Å", "O3": "3 Ta (1 at 1.97, 1 at 2.05 and 1 at 2.29 Å)"}, "shortest_distances_of_other_pairs_Å": {"Mg–Mg": 3.12, "Ta–Ta": 3.24, "Mg–Ta": 3.48}, "lowest_mixture_of_other_formulas": [{"formula": "Ta2O5", "space_group": "C2/c", "share_of_atoms": 0.583, "formation_energy_eV_per_atom": -3.09, "structure_is_by_analogy": true}, {"formula": "Mg4Ta2O9", "space_group": "P-3c1", "share_of_atoms": 0.417, "formation_energy_eV_per_atom": -3.098, "structure_is_from": "the Materials Project"}], "energy_above_that_mixture_meV_per_atom": -47}, "measured": ["Measured on MgTa2O6 (P42/mnm): band gap 4.28 eV (absorption edge in optical transmission).", "Measured on MgTa2O6 (P42/mnm): optical gap 4.28 eV (at an unstated temperature, from the absorption edge in transmission, on a single crystal).", "Measured on MgTa2O6 (P42/mnm): volume 11.38 Å³/atom (diffraction)."], "structure": {"cell": {"a": 14.19, "b": 5.713, "c": 5.038}, "sites": [["Mg", "4c", 0, 0.1606, 0.25], ["Ta", "8d", 0.1598, 0.3215, 0.7424], ["O", "8d", 0.0793, 0.1155, 0.5902], ["O", "8d", 0.0962, 0.3952, 0.0712], ["O", "8d", 0.2442, 0.3745, 0.4176]], "relaxed_in": "r²SCAN", "before_relaxation": {"source": "a guess, made by putting other elements into another crystal's structure, and relaxing or resizing it with learned potentials", "space_group": "Pbcn", "cell": {"a": 14.218, "b": 5.703, "c": 5.03}, "sites": [["Mg", "4c", 0, 0.1612, 0.25], ["Ta", "8d", 0.1598, 0.3202, 0.7409], ["O", "8d", 0.0792, 0.1143, 0.5882], ["O", "8d", 0.0961, 0.3962, 0.0694], ["O", "8d", 0.2441, 0.3752, 0.4156]]}}, "notes_on_the_results": {"notes": ["Through its 6 O, Mg shares edges with 2 Mg, and corners with 8 Ta. Through its 6 O, Ta shares edges with 2 Ta, and corners with 4 Mg and 4 Ta (Ta–O–Ta 128 to 133°).", "Another structure of this formula, a measured one (COD 2002433) in space group P4_2/mnm, lies 6 meV per atom above the crystal.", "The relaxed crystal is itself among the listed phases, one built by analogy with a form of CdTa₂O₆.", "No moments survive from a start with parallel spins.", "The band gap is indirect, from Γ to a point near k = (0, 0, 0.44). The least direct gap lies at Γ. Here k is in the reciprocal axes of the conventional cell."]}, "run_times": {"relaxation_and_ground_state": ["The learned potential PET-MAD, first guess at the structure, which DFT may not use (36 atoms): 11 s on 4 vCPUs (Intel Xeon).", "r²SCAN single point, 2 runs (36 atoms): 17 s (18 k-points) and 33 s (24 k-points, spin-polarised) on 4 vCPUs (AMD EPYC).", "r²SCAN single point (36 atoms, 100 k-points): 10 s on 16 vCPUs (AMD EPYC).", "r²SCAN relaxation (36 atoms, 24 k-points, 5 steps): 13 s on 16 vCPUs (AMD EPYC).", "r²SCAN single point with band energies, 2 runs (36 atoms, 24 k-points): 12 s (bands at 29 k-points) and 16 s (bands at 48 k-points) on 16 vCPUs (AMD EPYC).", "r²SCAN single point with band energies (36 atoms, 24 k-points, bands at 7 k-points): 24 s on 4 vCPUs (AMD EPYC).", "r²SCAN+SOC single point with band energies (36 atoms, 18 k-points, bands at 12 k-points): 29 s on 16 vCPUs (AMD EPYC).", "Together these used 27 vCPU-minutes."]}}